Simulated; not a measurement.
{"formula": "BaSnF4", "space_group": "P4/nmm", "property": "spin–orbit splittings at the band edges", "method": {"name": "r²SCAN with spin–orbit coupling", "program": "dft", "known_error": "In our tests on 11 semiconductors with no atom heavier than tellurium, r²SCAN's split-off energies were typically 5% under the measured ones (in Carrier and Wei, arXiv:cond-mat/0403409), while its gaps are usually too narrow, and its spin splittings have had only one test against measurement (Sakano et al., arXiv:1205.3005)."}, "notes": ["The bands, and so the gap, were made self-consistent with spin–orbit coupling, with no atom moved.", "The crystal has an inversion, which with time reversal keeps every level twofold, so no band's spins are split.", "Coordinates of k are in the reciprocal axes of the conventional cell.", "The remaining notes are on the crystal's structure and ground state.", "The gap of a halide in r²SCAN+rVV10 is typically 25 to 35% too narrow, by our tests."], "structure": {"origin_choice": 2, "cell": {"a": 4.307, "c": 10.823}, "sites": [["Ba", "2c", 0.25, 0.25, 0.1367], ["Sn", "2c", 0.25, 0.25, 0.6199], ["F", "2a", 0.75, 0.25, 0], ["F", "2c", 0.25, 0.25, 0.8116], ["F", "4f", 0.75, 0.25, 0.3186]], "relaxed_in": "r²SCAN+rVV10", "starting_structure": "a calculated one from the Materials Project"}, "values": {"r²SCAN_gap_without_the_coupling_eV": 3.83, "r²SCAN_gap_with_the_coupling_eV": 3.81, "valence_top_at": "near k = (0.27, 0.27, 0.02)", "conduction_bottom_at": "near k = (0.5, 0.49, 0)", "valence_spin_splitting_meV": 0, "valence_spin_splitting_coefficient_α_eV_Å": 0, "conduction_spin_splitting_meV": 0, "conduction_spin_splitting_coefficient_α_eV_Å": 0}, "ground_state": {"method": "r²SCAN+rVV10", "program": "dft", "energy_above_hull_meV_per_atom": 0, "magnetic_order": "none"}, "notes_on_the_results": {"notes": ["Without the coupling, neither edge is a threefold level that lies clear of the other bands, so no split-off energy is given."]}, "run_times": {"this_property": ["r²SCAN single point, 2 runs (12 atoms): 6 s (64 k-points) and 10 s (196 k-points) on 4 vCPUs (Intel Xeon).", "r²SCAN single point with band energies, 4 runs (12 atoms, 64 k-points): from 6 s (bands at 5 k-points) to 11 s (bands at 42 k-points) on 4 vCPUs (Intel Xeon), summing to 33 s.", "r²SCAN+SOC single point with band energies (12 atoms, 64 k-points, with a search for the band edges): 2.2 min on 16 vCPUs (AMD EPYC).", "Together these used 39 vCPU-minutes."]}}